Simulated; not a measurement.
{"formula": "Sc6TeO12", "space_group": "R-3", "property": "Raman spectrum", "method": {"name": "harmonic modes at Γ, from force constants, Born charges and Raman tensors by perturbation theory in r²SCAN, with Placzek's formula for a powder's areas at 532 nm and 300 K, off resonance", "program": "The DFT code, with our own scripts for the modes, their symmetries and their areas", "known_error": "In our tests on 40 insulators, half of 110 measured Raman lines were met within 1.4%, and nine in ten within 7%; the line of largest area was the one that is measured strongest in 8 of 10 crystals (whose spectra we took from memory), and no efficiency was set against a measured one."}, "notes": ["Strongest means of largest area. Widths aren't calculated, and a narrow line may stand taller.", "Only a few kinds of bond are examined in naming a mode's motion, so it may also stretch others.", "The values leave out spin–orbit coupling.", "The remaining notes are on the crystal's structure and ground state.", "The gap in r²SCAN is typically 20 to 30% too narrow, by our tests."], "caution": "Some of these results are doubtful; see the notes after them.", "structure": {"cell": {"a": 9.253, "c": 8.734}, "sites": [["Sc", "18f", 0.0342, 0.2491, 0.64], ["Te", "3a", 0, 0, 0], ["O", "18f", 0.0252, 0.2182, 0.3959], ["O", "18f", 0.0286, 0.1881, 0.8821]], "relaxed_in": "r²SCAN", "starting_structure": "a calculated one from the Materials Cloud three-dimensional crystals database, as copied in the data set Massive Atomic Diversity"}, "values": {"lines_allowed_by_symmetry": 18, "strongest_line_cm-1": 756, "strongest_line_percent_of_area": 22, "strongest_line_efficiency_1e-9_per_cm_per_sr": 150, "total_efficiency_1e-9_per_cm_per_sr": 690, "lines": [{"frequency_cm-1": 154, "symmetry": "Eg", "area_percent_of_strongest": 20, "kinetic_energy_and_motion": "Sc 71%, O 29%"}, {"frequency_cm-1": 170, "symmetry": "Ag", "area_percent_of_strongest": 10, "kinetic_energy_and_motion": "O 62%, Sc 38%"}, {"frequency_cm-1": 225, "symmetry": "Eg", "area_percent_of_strongest": 14, "kinetic_energy_and_motion": "Sc 58%, O 42%"}, {"frequency_cm-1": 226, "symmetry": "Ag", "area_percent_of_strongest": 10, "kinetic_energy_and_motion": "Sc 91%"}, {"frequency_cm-1": 255, "symmetry": "Ag", "area_percent_of_strongest": 6, "kinetic_energy_and_motion": "Sc 77%, O 23%"}, {"frequency_cm-1": 267, "symmetry": "Eg", "area_percent_of_strongest": 10, "kinetic_energy_and_motion": "Sc 54%, O 46%"}, {"frequency_cm-1": 341, "symmetry": "Ag", "area_percent_of_strongest": 2, "kinetic_energy_and_motion": "Sc 65%, O 35%"}, {"frequency_cm-1": 357, "symmetry": "Eg", "area_percent_of_strongest": 67, "kinetic_energy_and_motion": "O 85%, Sc 15%; stretches Sc–O"}, {"frequency_cm-1": 370, "symmetry": "Ag", "area_percent_of_strongest": 61, "kinetic_energy_and_motion": "O 82%, Sc 18%"}, {"frequency_cm-1": 383, "symmetry": "Eg", "area_percent_of_strongest": 33, "kinetic_energy_and_motion": "O 59%, Sc 41%; stretches Sc–O"}, {"frequency_cm-1": 420, "symmetry": "Eg", "area_percent_of_strongest": 60, "kinetic_energy_and_motion": "O 64%, Sc 36%; stretches Sc–O"}, {"frequency_cm-1": 465, "symmetry": "Ag", "area_percent_of_strongest": 4, "kinetic_energy_and_motion": "O 98%; stretches Sc–O"}, {"frequency_cm-1": 471, "symmetry": "Eg", "area_percent_of_strongest": 13, "kinetic_energy_and_motion": "O 80%, Sc 20%"}, {"frequency_cm-1": 492, "symmetry": "Ag", "area_percent_of_strongest": 13, "kinetic_energy_and_motion": "O 95%; stretches Sc–O"}, {"frequency_cm-1": 564, "symmetry": "Ag", "area_percent_of_strongest": 1, "kinetic_energy_and_motion": "O 97%; stretches Sc–O"}, {"frequency_cm-1": 617, "symmetry": "Eg", "area_percent_of_strongest": 27, "kinetic_energy_and_motion": "O 99%; stretches Sc–O"}, {"frequency_cm-1": 702, "symmetry": "Eg", "area_percent_of_strongest": 5, "kinetic_energy_and_motion": "O 96%; stretches Sc–O"}, {"frequency_cm-1": 756, "symmetry": "Ag", "area_percent_of_strongest": 100, "kinetic_energy_and_motion": "O 99%; stretches Te–O and Sc–O"}], "optical_modes_by_where_symmetry_allows_them": {"Raman": "9Ag + 9Eg", "infrared": "9Au + 9Eu"}, "mean_electronic_permittivity": 4.34}, "ground_state": {"method": "r²SCAN", "program": "dft", "energy_above_hull_meV_per_atom": 0, "magnetic_order": "none"}, "notes_on_the_results": {"notes": ["The line at 357 cm⁻¹ is 67% as strong as the strongest, so the calculation's error could make them change places.", "In the vibration at 756 cm⁻¹, with the largest move of an atom taken as 0.1 Å, the first-order changes of length include +0.10 Å for Te–O (1.92 Å long) and −0.09 to +0.01 Å for Sc–O (2.04 to 2.22 Å long, and changing most at 2.18).", "For the three strongest lines, the sites with at least 15% of the kinetic energy are: O2 (99%) in the Ag line at 756 cm⁻¹; O1 (71%) and Sc (15%) in the Eg line at 357 cm⁻¹; O1 (67%), Sc (18%) and O2 (15%) in the Ag line at 370 cm⁻¹. An element's sites are numbered in the structure's order.", "A separate calculation of its harmonic spectrum, by frozen waves, found no imaginary mode at its own wavevectors."]}, "run_times": {"this_property": ["r²SCAN DFPT Γ-point phonons, permittivity and Born charges with their ground state (19 atoms, 54 k-points, further k-points of its own for the field's response): 33 s on 16 vCPUs (AMD EPYC).", "r²SCAN DFPT Raman tensors and χ⁽²⁾ with their ground state (19 atoms, 3×3×3 k-mesh, further k-points of its own for the field's response): 30 s on 16 vCPUs (AMD EPYC).", "Together these used 17 vCPU-minutes."]}}